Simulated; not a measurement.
{"formula": "KCaNpCl6", "space_group": "P-31c", "property": "refractive index and optical absorption", "method": {"name": "r²SCAN+rVV10 by independent particles, moved to HSE06's gap, without excitons, local fields, phonons or spin–orbit coupling", "program": "dft", "known_error": "We have no test on magnets, and in our tests on 54 other crystals with direct gaps over 1.2 eV, it missed the refractive index measured below the gap by 3% on average."}, "notes": ["Spin–orbit coupling, which is left out, splits a partly filled f shell, and may change the gap and this spectrum markedly.", "The onsets share the error of HSE06's gap. We have no test on such magnets, and in our tests on four magnetic dioxides of actinides HSE06 missed the measured gap by 0.3 eV on average.", "The remaining notes are on the crystal's structure and ground state.", "A partly filled 5f shell has several states in r²SCAN, and a calculation can end in one that is up to 0.1 eV per atom above the lowest, with another gap and another ranking of the magnetic orders.", "The ground state's moments on neptunium are the spins alone, without the orbital moments that spin–orbit coupling brings. The real moments on neptunium, and their order, may be quite different, or they may vanish.", "r²SCAN puts the filled 5f levels of neptunium too high and the empty ones too low, so the real gap may be much wider than r²SCAN's, as it was by 1.5 to 2 eV in our tests of three dioxides.", "r²SCAN+rVV10 can choose the wrong magnetic order, or give one to a crystal that really has none."], "caution": "Some of these results are doubtful; see the notes after them.", "structure": {"cell": {"a": 7.168, "c": 12.716}, "sites": [["K", "2b", 0, 0, 0], ["Ca", "2c", "1/3", "2/3", 0.25], ["Np", "2d", "2/3", "1/3", 0.25], ["Cl", "12i", -0.0023, 0.3642, 0.6312]], "relaxed_in": "r²SCAN+rVV10", "starting_structure": "a calculated one from the Alexandria database"}, "values": {"refractive_index_at_long_wavelengths": 1.63, "electronic_permittivity": 2.65, "refractive_index_at_589_nm": 1.65, "refractive_index_at_589_nm_by_polarisation": {"across c": 1.66, "along c": 1.63}, "birefringence_at_long_wavelengths": 0.041, "birefringence_at_589_nm": 0.046, "abbe_number": 44, "onset_of_direct_absorption_at_1_per_μm_eV": 4.92, "onset_above_band_gap_eV": 1.09, "onset_of_direct_absorption_at_10_per_μm_eV": 5.24, "direct_absorption_at_589_nm_per_μm": 0, "efficiency_of_an_ideal_solar_cell_0.5_μm_thick_by_direct_absorption_percent": 0.0}, "ground_state": {"method": "r²SCAN+rVV10", "program": "dft", "energy_above_hull_meV_per_atom": 62, "magnetic_order": "antiferromagnetic", "kind_of_order_is_decided_in_this_method": false}, "notes_on_the_results": {"notes": ["Every transition is moved up by 1.93 eV, which makes the least direct gap 3.86 eV, as in HSE06. The band gap in HSE06 is 3.84 eV, and without phonons nothing is absorbed between the two.", "The transition across r²SCAN+rVV10's least direct gap is forbidden or nearly so: its Kane energy 2|p|²/m is under 0.01 eV. No transition at that point up to 3.0 eV higher has a mean Kane energy of 1 eV.", "Direct absorption that is under 1 per μm, but can still matter in a thick piece, begins at the least direct gap of 3.86 eV.", "Some polarisation reaches 1 per μm at 4.77 eV, and at 5.22 eV all of them do, a spread of 0.46 eV. By axis, it is first reached at 4.78 eV across c and 5.17 eV along c. In between, the strongest absorption falls back to 0.36 per μm, at 5.00 eV.", "Up to 11 eV, the mean ε₂, smoothed by 0.1 eV, has peaks of 1.5 at 5.4 eV, 3.4 at 8.9 eV and 3.7 at 10.8 eV.", "The shift exceeds the gap that it corrects, so the strength of the absorption near the edge is uncertain. Where that absorption is strong, the index is uncertain too, even at long wavelengths. In a magnet one shift for all transitions is crude, and those within an ion's own shell, which colour many such crystals, are missing. Its magnetic order, with its orbitals, has less symmetry than the given structure, and so adds to any difference between polarisations. Domains, or warmth, would average that part out. With Np, spin–orbit coupling could lower the edge by anything from almost nothing to about 1.2 eV, and no value from this spectrum is corrected for that. If p, d or f levels of Np form a band edge, spin–orbit coupling mixes them, which can brighten a weak or forbidden transition, though not one that parity forbids, and can shrink the spread between polarisations. r²SCAN+rVV10 misplaces the f levels of Np, so the transitions from or to them are unreliable.", "The order of its spins splits polarisations that the given structure makes alike, so the spread of the onsets is unsure, and the birefringence may owe something to that order.", "The remaining notes are on the crystal's structure and ground state.", "The magnetic order is undecided, since the states that were compared may fill their orbitals differently.", "In its magnetic order, a distortion strains the crystal by up to 0.8% and shifts atoms by up to 0.03 Å, which is averaged out in the structure that is given."]}, "run_times": {"this_property": ["HSE06 single point with band energies, 2 runs (36 atoms, 4 k-points, bands at 6 k-points, spin-polarised): 19 to 26 min each on 32 vCPUs (Intel Xeon).", "PBEsol+U single point, 2 runs (36 atoms, 2 k-points, spin-polarised): 41 s to 9.3 min each on 4 vCPUs (Intel Xeon).", "PBEsol+U search for the lowest filling of the orbitals (36 atoms, 2 k-points, spin-polarised, light settings): 9.6 min on 4 vCPUs (Intel Xeon).", "r²SCAN+rVV10 single point with independent-particle optics, 2 runs (36 atoms, 45 k-points, spin-polarised): 2.7 min (1 k-point for the optics, 137 empty bands) and 1.8 h (264 empty bands, k·p interpolation between the k-points) on 16 vCPUs (Intel Xeon).", "Together these used 54 vCPU-hours."]}}